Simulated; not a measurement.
{"formula": "Ca4Pd3", "space_group": "C2/m", "property": "electric field gradients and quadrupole couplings", "method": {"name": "r²SCAN", "program": "our DFT code", "known_error": "In our tests on 74 crystals, 83 quadrupole couplings of various elements lay typically 10% from the measured ones, and within 25% four times in five, though small ones can be far off."}, "notes": ["The gradients are for atoms at rest. Vzz is the tensor's principal value of largest size. A coupling is the size of eQVzz/h, for the isotope's tabulated quadrupole moment Q (Stone, IAEA, INDC(NDS)-0833, 2021). A site's number counts its element's sites in the structure's order."], "caution": "Some of these results are doubtful; see the notes after them.", "values": {"sites": {"Ca1": {"Vzz_1e21_V_per_m2": -2.92, "asymmetry": 0.52, "Vzz_axis": "at 21° to its shortest bond (to Pd)", "isotope": "43Ca", "quadrupole_coupling_size_MHz": 2.88, "highest_NQR_line_MHz": 0.599}, "Ca2": {"Vzz_1e21_V_per_m2": 2.92, "asymmetry": 0.58, "Vzz_axis": "at 69° to its shortest bond (to Pd)", "isotope": "43Ca", "quadrupole_coupling_size_MHz": 2.88, "highest_NQR_line_MHz": 0.595}, "Pd1": {"Vzz_1e21_V_per_m2": -10.2, "asymmetry": 0.62, "isotope": "105Pd", "quadrupole_coupling_size_MHz": 162, "highest_NQR_line_MHz": 45.7}, "Pd2": {"Vzz_1e21_V_per_m2": -6.06, "asymmetry": 0.34, "isotope": "105Pd", "quadrupole_coupling_size_MHz": 96.8, "highest_NQR_line_MHz": 28.4}}}, "structure": {"cell": {"a": 13.888, "b": 4.604, "c": 5.997, "beta": 107.69}, "sites": [["Ca", "4i", 0.1631, 0, 0.792], ["Ca", "4i", 0.4125, 0, 0.7153], ["Pd", "2a", 0, 0, 0], ["Pd", "4i", 0.2172, 0, 0.3231]], "relaxed_in": "r²SCAN", "starting_structure": "a calculated one from the Alexandria database"}, "ground_state": {"method": "r²SCAN", "program": "our DFT code", "energy_above_hull_meV_per_atom": 60, "magnetic_order": "none"}, "notes_on_the_results": {"notes": ["The gradient at Pd1 and Pd2 is what is left of large parts that cancel. In our repeats of gradients over 0.3 × 10²¹ V/m² that passed our other checks, our DFT code's and VASP's sizes differed by over a quarter at 3 of 36 sites of Pd and 12 of 55 of Pt.", "At Pd1 and Pd2, a coarser mesh of k-points may change the gradient by up to a quarter, or by 0.04 × 10²¹ V/m² where it is small.", "The remaining notes are on the crystal's structure and ground state.", "Another structure of this formula, one built by analogy with a form of Ca₄Rh₃, in space group C2/c, lies 54 meV per atom below the crystal."]}, "run_times": {"this_property": ["Our DFT code, r²SCAN single point with electric field gradients, 2 runs (7 atoms): 16 s (1,125 k-points) and 20 s (2,520 k-points) on 16 vCPUs."]}}